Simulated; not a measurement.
{"fragment": "H", "formula": "H", "covered_by": "H*, 22 in the cell, or 13.6 a nm²", "face": "RuAl(100)", "about": "Part of a network of reactions for the thermal atomic layer deposition of RuAl on itself. The slab was cut from the crystal at rev-vdW-DF2's lattice (a = 2.993 Å), and is 8.8 Å thick, with its lowest 57% of atoms held and Al outermost. In rev-vdW-DF2 it had the lowest surface energy of 8 endings of 5 low-index faces that aren't polar, each in its smallest cell, at chemical potentials midway between those of the film's equilibria with its two neighbouring solids. In rev-vdW-DF2's tests of this slab with Cl, CO and an adatom, a finer k-mesh than the energies' moved an energy of adsorption by up to 0.02 eV (0.9%), a wider cell (where the site was the same) by 0.02 eV (0.9%), and more held layers by 0.02 eV (1.2%), where the percentages are of those energies' mean size.", "method": "Plane-wave PAW DFT in our DFT code. rev-vdW-DF2 made the structures and vibrations, from starts that learned potentials proposed, and r²SCAN+rVV10, optB88-vdW and RPBE are single points on those structures. optB88-vdW is close kin to rev-vdW-DF2, so their agreement shows little. RPBE has no dispersion, so it binds large fragments too weakly, to the slab and to each other. A star marks what is adsorbed. Energies are electronic, with no zero-point energy unless they say so. PET-MAD ran with D3 dispersion. The slab is Al72Ru54, with its lowest 72 atoms held, in a cell of 1.61 nm² by 25 Å, with a dipole correction. Its k-mesh is 2×2 shifted for structures and 3×3 for energies, which are extrapolated from a Gaussian smearing of 0.2 eV. Each energy had a search for lower electronic states. rev-vdW-DF2's also tested for a magnet, and the other methods have spin only where it found one. In a bond or a structure the slab's atoms are marked (s) and the layer's (l), and z is from the slab's highest atom under the layer alone. Atoms count as bonded within 1.22 times the sum of their covalent radii plus 0.1 Å, and hollows of different stacking aren't told apart. Wavenumbers are with the slab held still, so by the reduced mass the stretch of a bond to one of its atoms is too low, by up to about half where that atom is much the lighter. The layer is held still too, so the stretch of a heavy atom's bond to one of its light atoms can be several times too low. The layer's copies are spectators, and whatever the equation names is added to them. Every structure has that same count, which stay whole on the slab but are arranged anew, and its energy is taken against the layer alone, as its own search arranged it, which needn't be the lowest way. What is added can squeeze the spectators into the rest of a small cell, which can cost more than on a wide face at this coverage. Only a metal atom that is added, bare or in a complex, may bond to spectators, and not if one of its ligands is their like. Any other bond to one counts as another species, and so as another step. Whether such a layer would form, or last at a process's temperature, isn't tested here.", "the_layer_alone_in_rev-vdW-DF2": {"copies_by_their_bonds": {"H to 1 Ru": 13, "H to 1 Al": 9}}, "known_errors": ["Against 9 binding energies of H, O and small molecules on Ru, Rh and Ir, derived from measurements, the mean absolute error was 0.33 eV (29% of the mean size) in rev-vdW-DF2, 0.49 (43%) in r²SCAN+rVV10, 0.33 (29%) in optB88-vdW and 0.29 (25%) in RPBE. In rev-vdW-DF2, all of them were too strong. RPBE's error is mostly that of NH₃ and two alkanes, which it binds too weakly or not at all. In rev-vdW-DF2, 7 differences between them of over 0.2 eV (0.61 on average) were 25% off, and 100% had the right sign. So rev-vdW-DF2 missed our pass mark (0.2 eV and 25%, with differences under 50% off and 85% right in sign). Trends between faces are barely tested. No measured case had a halogen, a precursor or a large ligand, or was on Mo or a compound.", "That check is of clean faces. Among spectators only two values were checked, water's binding among O on Ru and CO's barrier to burning among O on Rh (with 0.44 of a layer, against the measured 0.5), and the mean absolute error was 0.18 eV (20% of the mean size) in rev-vdW-DF2, 0.33 (37%) in r²SCAN+rVV10, 0.18 (21%) in optB88-vdW and 0.27 (30%) in RPBE. These are too few for a pass.", "A lower arrangement may exist. A fragment that is no step's reactant has seldom had such a start.", "Of 161 random states and tops on covered faces, a search twice as long from another seed found one lower by over 0.1 eV for 29 (18%), by 1.12 eV at most, and only a higher one for 25. It found one for 1 of the 2 that had none.", "In 14 random cases with no spin in the narrower cells, VASP's r²SCAN+rVV10 gave the saddles' heights over their two ends within 0.008 eV of this program's on average (1.0% of their mean size), and 0.04 eV at worst."], "search": "The learned potential PET-MAD relaxed 68 starts, and then 32 changes to the lowest. Some were set aside, as it bonded to a spectator (2 starts). Another learned potential relaxed the lowest again. DFT relaxed 4 of the proposed structures.", "reaction": "0.5 H2(g) → H*", "its_energy_eV": {"covered": {"rev-vdW-DF2": -0.25, "r²SCAN+rVV10": -0.18, "optB88-vdW": -0.3, "RPBE": -0.14, "range": "0.16 eV, 74% of their mean size (0.12 eV without RPBE)", "signs": "agree"}, "clean": {"rev-vdW-DF2": -0.19, "r²SCAN+rVV10": -0.1, "optB88-vdW": -0.25, "RPBE": -0.16}}, "rise_from_the_clean_face_eV": {"rev-vdW-DF2": -0.06, "r²SCAN+rVV10": -0.08, "optB88-vdW": -0.05, "RPBE": 0.02, "range": "0.10 eV, of values near zero (0.03 eV without RPBE)", "signs": "too near zero to tell"}, "in_rev-vdW-DF2": {"bonded": "H to 1 Al", "bonded_on_the_clean_face": "H to 1 Al", "bonds_to_the_slab_Å": {"H1–Al(s)": [1.59]}, "bader_charge_e": -0.68, "work_function_eV": {"the_layer_alone": 5.13, "with_it": 5.37}, "wavenumbers_cm-1": "562 568 1836", "to_the_nearest_spectators_Å": ["H1–H(l) 2.50", "H1–H(l) 2.51", "H1–H(l) 2.52"], "structure_Å": "H1 0.00 0.00 1.58; Al(s) -0.01 0.01 -0.01; H(l) 2.09 -0.01 0.21; H(l) -0.02 -2.12 0.22; H(l) -2.12 -0.02 0.22"}, "notes": ["Some of the clean face's values are from a cell of another width."], "run_times": ["a search for a fragment's layers with the learned potential PET-MAD (164 atoms): 2,407 s on 16 vCPUs (Intel Xeon).", "anneals by molecular dynamics, and relaxations with a learned potential, and not DFT (148 atoms): 83 s on one shared H100.", "relaxations with a learned potential, and not DFT, 2 runs (148 to 149 atoms): 1 s each on one shared H100.", "rev-vdW-DF2 relaxation of a slab in our DFT code, 9 runs (148 to 149 atoms): 68 to 184 s each on 16 vCPUs (AMD EPYC, Intel Xeon).", "rev-vdW-DF2 single point on a slab in our DFT code, with a search for lower electronic states, 4 runs (148 to 149 atoms): 43 to 361 s each on 16 vCPUs (AMD EPYC, Intel Xeon).", "a search for a fragment's poses with the learned potential PET-MAD (127 atoms): 40 s on 16 vCPUs (AMD EPYC).", "a search for a fragment's poses among spectators with the learned potential PET-MAD (149 atoms): 217 s on 16 vCPUs (AMD EPYC).", "r²SCAN+rVV10 single point on a slab in our DFT code, with a search for lower electronic states, 2 runs (148 to 149 atoms): 232 to 490 s each on 16 vCPUs (AMD EPYC, Intel Xeon).", "optB88-vdW single point on a slab in our DFT code, with a search for lower electronic states, 2 runs (148 to 149 atoms): 66 to 143 s each on 16 vCPUs (Intel Xeon).", "RPBE single point on a slab in our DFT code, with a search for lower electronic states, 2 runs (148 to 149 atoms): 62 to 92 s each on 16 vCPUs (AMD EPYC, Intel Xeon).", "rev-vdW-DF2 force constants of an adsorbate by finite differences in our DFT code (149 atoms): 250 s on 16 vCPUs (Intel Xeon)."]}